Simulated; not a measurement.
{"film": "amorphous ZrO₂", "guest": "Pb", "charge": "+2", "method": "Plane-wave PAW DFT in our DFT code, at Γ, in fixed periodic cells with one added atom of the guest. Many starts were proposed by a learned potential, and r²SCAN found every structure here, with a cutoff of 330 eV, coarse grids and a held total spin. Energies are single points at those structures, with a free spin and the program's search for lower electronic states, in r²SCAN, r²SCAN+rVV10 and PBEsol at 570 eV, and in HSE06 and DD-PBE0 at 510 eV. (The cutoffs are smooth, and the program's warnings quote their upper ends, 10% higher.) Another method may prefer another site, spin or path than r²SCAN's. DD-PBE0 is PBE0 with 1/ε∞ of exact exchange, here 0.22. A full shell with a wide gap was tested for a magnetic state only in r²SCAN. There is no spin–orbit coupling, and no thermal or zero-point term. A cell's highest filled and lowest empty Kohn–Sham levels are given where they lie at the guest, shifted for its images, which can put them outside the gap.", "cells": "The film is modelled by 6 periodic cells, with no surface, which were chosen from 12 for a low energy and a wide gap. First the learned potential PET-MAD-S 1.6 quenched them from the melt at a median rate of about 70 K/ps, with springs to keep hot anions from pairing. r²SCAN, in an earlier build of our DFT code, then aged each by keeping whichever of over 100 local disturbances lowered it, and r²SCAN+rVV10 relaxed it to zero stress. This record uses 3 of them.", "check_against_measurements": "This film and charge haven't been checked. In the method's main check, which it missed, singly charged ions' barriers in SiO₂ and As₂Se₃ were about a quarter too low. Six looser comparisons were from 56% too low to 31% too high, and four disputed or doubtful measurements were missed by factors of 2 to 9.", "known_errors": "Cells' barriers scatter by a median 21% of their mean. A missed chain leaves a barrier too high, and a missed site too low. Searched twice as hard from another seed, 11 barriers under 2.8 eV moved by a mean of 7% (37% at worst). Higher ones are usually too high: 11 moved by a mean of 12% (39% at worst), mostly downwards. The RPA, at r²SCAN's structures, differed from 113 full shells' barriers by a mean of 4%, and VASP's r²SCAN from 14 barriers by 1%. In cells four times as large, 9 barriers at charge +1 moved by a mean of 1.4%, and 3 other saddles weren't found again. Real films have rarer and deeper traps, and other defects, than a few small cells do.", "film_alone": {"atoms_in_a_cell": {"O": 72, "Zr": 36}, "density_g_per_cm3": 5.51, "r²SCAN_permittivity_at_Γ_as_a_median_of_three_cells": {"static": 21.48, "optical": 4.61}, "gap_at_Γ_eV": {"r²SCAN": 4.1, "r²SCAN+rVV10": 4.09, "PBEsol": 3.59, "HSE06": 5.17, "DD-PBE0": 5.66}}, "definitions": "A cell's barrier is the highest top on the lowest chain of hops found that takes the guest from its lowest site to a site at least 10 Å away, and counts from the lowest site. The search, in r²SCAN, pulled the guest from the low sites in many directions, ran elastic bands between some of them, converged the saddles that mattered, and relaxed to both sides of each. The other methods were run only at the first site and r²SCAN's one or two highest tops, so they can miss their own highest. It's that atom's own barrier, with no field and no other defect. The charge is the whole cell's, and the barrier has no correction for its images. The film's strain energy is that of its atoms as they stand, with the guest taken away, over the untouched film. Its lasting change compares the last site with the first, each emptied and relaxed. Two of the film's atoms count as bonded up to 0.33 Å over their covalent radii's sum, unless both are Si, Ge, B or P and they share two or more N, O or C neighbours. A bond is listed as broken or made only if their distance also changes by over 0.5 Å, and a metal's contacts with metals, Si or Ge aren't listed.", "this_charge's_mean_energy_over_the_stablest_at_mid-gap_eV": {"r²SCAN": 0.0, "HSE06": 0.0}, "mean_barrier_eV": {"r²SCAN": 5.04, "r²SCAN+rVV10": 5.04, "PBEsol": 4.55, "HSE06": 4.98, "DD-PBE0": 4.99}, "methods_spread_percent_of_r²SCAN's": 10, "methods_agree_on_the_cells'_order": true, "rates": {"about": "log₁₀ of the rate a second of such a move, from each method's mean barrier, with an assumed prefactor of 10¹³ a second, no field, and the film and the charge unchanged. An error of 0.2 eV is 1.5 powers of ten at 400 °C.", "100 °C": {"r²SCAN": -55.1, "r²SCAN+rVV10": -55.1, "PBEsol": -48.5, "HSE06": -54.3, "DD-PBE0": -54.4, "r²SCAN's_slowest_and_fastest_cells": [-68.0, -38.4]}, "400 °C": {"r²SCAN": -24.7, "r²SCAN+rVV10": -24.7, "PBEsol": -21.1, "HSE06": -24.3, "DD-PBE0": -24.4, "r²SCAN's_slowest_and_fastest_cells": [-31.9, -15.5]}}, "by_cell": {"cell 1": {"search": "7 paths that a learned potential proposed, 393 pulls and 15 bands met 150 sites and 46 converged saddles, in 16,712 force calls, of which the last 4,715 gained little or nothing. It had gone on from a lower site that was found after it first ended.", "barrier_eV": {"r²SCAN": 3.81, "r²SCAN+rVV10": 3.77, "PBEsol": 3.68, "HSE06": 4.01, "DD-PBE0": 3.97}, "r²SCAN": {"lowest_site": {"film's_bonds_changed": {"broken": {"Zr–O": 5}, "made": {"Zr–O": 5}}, "neighbours_Å": "O 2.38, O 2.42, O 2.42, O 2.48, O 2.52, O 2.56", "guest's_Bader_charge_e": 1.41, "cell's_moment_μB": 0, "highest_filled_level": {"over_the_film's_valence_edge_eV": 0.55, "share_on_the_guest": 0.24}, "film's_strain_energy_eV": 2.51, "atoms_within_3.6_Å_of_the_guest_xyz": "O 1.19 -1.61 1.29; O -1.27 1.83 -0.94; O 1.43 1.17 1.56; O -0.60 -0.29 -2.39; O -1.85 -1.70 0.03; O -1.85 0.57 1.67; O 1.86 1.54 -1.36; O 2.58 -1.18 -1.38; O 0.27 -2.79 -1.57; Zr 1.31 0.47 -3.01; Zr -0.39 -3.32 0.36; Zr 1.57 -0.34 2.96; Zr 0.43 3.12 -1.24; Zr -2.42 2.41 0.69; Zr -2.59 0.49 -2.31"}, "highest_top": {"distance_from_the_lowest_site_Å": 9.4, "film's_bonds_changed_since_then": {"broken": {"Zr–O": 8}, "made": {"Zr–O": 9}}, "neighbours_Å": "O 2.13, O 2.33, O 2.35, O 2.47", "guest's_Bader_charge_e": 1.29, "cell's_moment_μB": 0, "highest_filled_level": {"over_the_film's_valence_edge_eV": 0.14, "share_on_the_guest": 0.21}, "film's_strain_energy_eV": 6.4, "atoms_within_3.6_Å_of_the_guest_xyz": "O 0.03 1.83 -1.09; O -2.29 0.09 -0.40; O -0.86 -0.06 2.19; O 0.70 1.94 1.37; O 2.12 -0.76 1.71; O 1.79 -1.78 -1.29; O -1.55 -2.74 -0.56; Zr -2.30 -1.29 -1.85; Zr -1.58 1.85 2.21; Zr 0.63 -1.21 3.06; O 0.53 -3.20 0.90; Zr 2.38 -0.25 -2.50; Zr 0.41 -3.25 -1.10; O 2.94 1.88 0.26; Zr 1.42 3.22 -0.20; O -0.55 -2.19 -2.80"}, "hops": [{"top_eV": 3.71, "neighbours_at_the_top_Å": "O 2.14, O 2.24, O 2.45, O 2.58, Zr 3.01", "next_site_eV": 1.92, "neighbours_there_Å": "O 2.34, O 2.38, O 2.44, O 2.50, O 2.71, O 2.71", "guest_moves_Å": 3.8, "film's_largest_move_Å": 2.4, "lesser_sites_passed": 3}, {"top_eV": 2.85, "neighbours_at_the_top_Å": "O 2.19, O 2.29, O 2.46, O 2.60, O 2.69", "next_site_eV": 1.66, "neighbours_there_Å": "O 2.27, O 2.33, O 2.47, O 2.54, O 2.60, O 2.71", "guest_moves_Å": 2.2, "film's_largest_move_Å": 2.2, "lesser_sites_passed": 3}, {"top_eV": 3.1, "top_is": "the highest point of a pull or a band, as no saddle converged", "neighbours_at_the_top_Å": "O 2.21, O 2.22, O 2.36, O 2.53, O 2.63, Zr 2.97", "next_site_eV": 2.66, "neighbours_there_Å": "O 2.15, O 2.33, O 2.34, O 2.36, Zr 2.88", "guest_moves_Å": 3.2, "film's_largest_move_Å": 1.6, "lesser_sites_passed": 1}, {"top_eV": 3.13, "neighbours_at_the_top_Å": "O 2.22, O 2.26, O 2.45, O 2.45", "next_site_eV": 2.33, "neighbours_there_Å": "O 2.16, O 2.28, O 2.41, O 2.42", "guest_moves_Å": 1.3, "film's_largest_move_Å": 2.2}, {"top_eV": 3.0, "neighbours_at_the_top_Å": "O 2.28, O 2.30, O 2.30, O 2.40, Zr 3.05", "next_site_eV": 2.2, "neighbours_there_Å": "O 2.22, O 2.27, O 2.33, O 2.62, O 2.69", "guest_moves_Å": 2.8, "film's_largest_move_Å": 1.3, "lesser_sites_passed": 3}, {"top_eV": 3.81, "neighbours_at_the_top_Å": "O 2.13, O 2.33, O 2.35, O 2.47", "next_site_eV": 2.85, "neighbours_there_Å": "O 2.21, O 2.30, O 2.43, O 2.53, O 2.58, O 2.66, Zr 2.93", "guest_moves_Å": 2.3, "film's_largest_move_Å": 2.1, "lesser_sites_passed": 1}], "film's_bonds_changed_at_the_end": {"broken": {"Zr–O": 10}, "made": {"Zr–O": 8}}, "lasting_change_in_the_film_eV": 0.85}}, "cell 2": {"search": "7 paths that a learned potential proposed, 170 pulls and 11 bands met 106 sites and 35 converged saddles, in 11,004 force calls, of which the last 5,039 gained little or nothing.", "barrier_eV": {"r²SCAN": 5.32, "r²SCAN+rVV10": 5.32, "PBEsol": 4.76, "HSE06": 5.17, "DD-PBE0": 5.19}, "r²SCAN": {"lowest_site": {"film's_bonds_changed": {"broken": {"Zr–O": 8}, "made": {"Zr–O": 9}}, "neighbours_Å": "O 2.36, O 2.42, O 2.42, O 2.44", "guest's_Bader_charge_e": 1.42, "cell's_moment_μB": 0, "film's_strain_energy_eV": 1.97, "atoms_within_3.6_Å_of_the_guest_xyz": "O 2.23 0.35 0.69; O -1.28 1.90 0.78; O 0.89 2.12 -0.76; O 0.20 -0.19 2.42; O -1.90 -1.96 -0.94; O -1.32 0.80 -2.68; O 1.61 0.67 -2.87; O -2.61 -0.43 2.07; O 1.33 -2.46 -1.91; Zr 1.74 0.99 2.76; Zr -0.72 3.31 -0.59; O 0.18 -3.45 0.06; O -3.44 0.15 -0.44; Zr 2.93 2.01 -0.43"}, "highest_top": {"distance_from_the_lowest_site_Å": 2.3, "film's_bonds_changed_since_then": {"broken": {"Zr–O": 12}, "made": {"Zr–O": 12}}, "neighbours_Å": "O 2.23, O 2.24, O 2.27, O 2.41, O 2.50, Zr 2.80", "guest's_Bader_charge_e": 1.37, "cell's_moment_μB": 0, "highest_filled_level": {"over_the_film's_valence_edge_eV": 0.46, "share_on_the_guest": 0.19}, "lowest_empty_level": {"over_the_film's_valence_edge_eV": 3.41, "share_on_the_guest": 0.19}, "film's_strain_energy_eV": 5.04, "atoms_within_3.6_Å_of_the_guest_xyz": "O 1.29 -0.33 1.79; O -0.53 -0.24 -2.16; O -1.29 -1.85 0.20; O 2.25 0.57 -0.66; O 0.76 2.22 0.85; Zr -1.31 2.28 0.96; O 1.55 -2.35 -1.00; O -2.91 0.57 -0.52; Zr 2.66 1.11 1.38; Zr -2.39 -1.41 -1.64; O -1.39 1.44 2.68; Zr -0.12 -3.44 -0.42; Zr 1.82 1.34 -2.69"}, "hops": [{"top_eV": 4.75, "top_is": "the highest point of a pull or a band, as no saddle converged", "neighbours_at_the_top_Å": "O 2.27, O 2.30, O 2.32, O 2.46, O 2.47, Zr 2.89", "next_site_eV": -0.01, "neighbours_there_Å": "O 2.39, O 2.40, O 2.42, O 2.43", "guest_moves_Å": 0.0, "film's_largest_move_Å": 0.4, "lesser_sites_passed": 1}, {"top_eV": 5.32, "neighbours_at_the_top_Å": "O 2.23, O 2.24, O 2.27, O 2.41, O 2.50, Zr 2.80", "next_site_eV": 0.42, "neighbours_there_Å": "O 2.42, O 2.44, O 2.46, O 2.48, O 2.58, O 2.59", "guest_moves_Å": 3.3, "film's_largest_move_Å": 3.5, "lesser_sites_passed": 13}, {"top_eV": 4.97, "neighbours_at_the_top_Å": "O 2.11, O 2.19, O 2.40, O 2.55, Zr 2.98", "next_site_eV": 3.32, "neighbours_there_Å": "O 2.22, O 2.36, O 2.47, O 2.69, Zr 3.04", "guest_moves_Å": 4.2, "film's_largest_move_Å": 2.4, "lesser_sites_passed": 6}, {"top_eV": 4.77, "neighbours_at_the_top_Å": "O 2.32, O 2.34, O 2.34, O 2.61, O 2.64, O 2.70", "next_site_eV": 3.6, "neighbours_there_Å": "O 2.22, O 2.29, O 2.34, O 2.48", "guest_moves_Å": 1.4, "film's_largest_move_Å": 2.2}, {"top_eV": 4.96, "neighbours_at_the_top_Å": "O 2.19, O 2.29, O 2.37, Zr 2.84", "next_site_eV": 3.54, "neighbours_there_Å": "O 2.19, O 2.22, O 2.33, O 2.65, Zr 2.87", "guest_moves_Å": 1.9, "film's_largest_move_Å": 2.7, "lesser_sites_passed": 4}, {"top_eV": 4.54, "neighbours_at_the_top_Å": "O 2.15, O 2.17, O 2.37, O 2.58, O 2.65, Zr 2.94", "next_site_eV": 3.99, "neighbours_there_Å": "O 2.15, O 2.41, O 2.48, O 2.55, O 2.63, Zr 2.92", "guest_moves_Å": 1.8, "film's_largest_move_Å": 1.3}], "film's_bonds_changed_at_the_end": {"broken": {"Zr–O": 18}, "made": {"Zr–O": 18}}, "lasting_change_in_the_film_eV": 1.68}}, "cell 3": {"search": "11 paths that a learned potential proposed, 639 pulls and 18 bands met 335 sites and 83 converged saddles, in 37,406 force calls, of which the last 9,517 gained little or nothing. It had gone on from a lower site that was found after it first ended.", "barrier_eV": {"r²SCAN": 6.0, "r²SCAN+rVV10": 6.01, "PBEsol": 5.23, "HSE06": 5.75, "DD-PBE0": 5.8}, "r²SCAN": {"lowest_site": {"film's_bonds_changed": {"broken": {"Zr–O": 53}, "made": {"Zr–O": 61}}, "neighbours_Å": "O 2.40, O 2.41, O 2.55, O 2.57, O 2.66", "guest's_Bader_charge_e": 1.5, "cell's_moment_μB": 0, "highest_filled_level": {"over_the_film's_valence_edge_eV": 0.03, "share_on_the_guest": 0.2}, "film's_strain_energy_eV": 2.26, "atoms_within_3.6_Å_of_the_guest_xyz": "O -2.03 1.23 -0.34; O 0.00 -2.19 -1.00; O 1.88 1.59 -0.65; O -0.45 0.94 -2.35; O -0.26 -0.54 2.59; O 2.34 0.36 1.63; O 3.10 -1.52 -0.61; O 1.97 -2.67 1.39"}, "highest_top": {"distance_from_the_lowest_site_Å": 7.6, "film's_bonds_changed_since_then": {"broken": {"Zr–O": 24}, "made": {"Zr–O": 19}}, "neighbours_Å": "O 2.19, O 2.21, O 2.41, O 2.55, Zr 2.86", "guest's_Bader_charge_e": 1.29, "cell's_moment_μB": 0, "highest_filled_level": {"over_the_film's_valence_edge_eV": 0.36, "share_on_the_guest": 0.19}, "film's_strain_energy_eV": 4.35, "atoms_within_3.6_Å_of_the_guest_xyz": "O 0.89 1.58 -1.23; O -1.88 0.61 -0.99; O -0.16 -2.21 0.95; O -1.39 0.66 2.04; O 2.56 -1.10 0.16; Zr -1.98 -1.34 1.56; Zr 2.75 1.00 -0.37; Zr -0.86 2.25 -2.12; O 1.09 -0.54 3.02; Zr 1.72 -2.40 1.51; O -2.62 -2.24 -0.29; O 2.80 1.15 1.76"}, "hops": [{"top_eV": 3.2, "neighbours_at_the_top_Å": "O 2.26, O 2.38, O 2.47, O 2.54", "next_site_eV": 2.79, "neighbours_there_Å": "O 2.32, O 2.37, O 2.40, O 2.67, O 2.71", "guest_moves_Å": 3.6, "film's_largest_move_Å": 1.7}, {"top_eV": 3.36, "neighbours_at_the_top_Å": "O 2.23, O 2.38, O 2.40", "next_site_eV": 2.55, "neighbours_there_Å": "O 2.29, O 2.36, O 2.69, Zr 3.08", "guest_moves_Å": 2.7, "film's_largest_move_Å": 0.9}, {"top_eV": 2.72, "neighbours_at_the_top_Å": "O 2.29, O 2.36, O 2.65", "next_site_eV": 1.65, "neighbours_there_Å": "O 2.33, O 2.35, O 2.47, O 2.60", "guest_moves_Å": 1.3, "film's_largest_move_Å": 1.2, "lesser_sites_passed": 2}, {"top_eV": 6.0, "neighbours_at_the_top_Å": "O 2.19, O 2.21, O 2.41, O 2.55, Zr 2.86", "next_site_eV": 1.99, "neighbours_there_Å": "O 2.35, O 2.44, O 2.51, O 2.54, O 2.57", "guest_moves_Å": 5.1, "film's_largest_move_Å": 0.9}], "film's_bonds_changed_at_the_end": {"broken": {"Zr–O": 18}, "made": {"Zr–O": 13}}, "lasting_change_in_the_film_eV": -0.17}}}, "doubts": ["Some of these results are doubtful; see the notes after them."], "notes_on_the_results": {"doubts": ["In cell 1 the guest leaves the film damaged, so a lower way probably exists, which may be a collective one.", "In the single step over the highest top in cell 1, one of the film's atoms moves 1.8 Å, and the guest only 0.5 Å. That may be what frees the guest, or a lower chain may avoid it.", "In cell 2 the guest leaves the film damaged, so a lower way probably exists, which may be a collective one."]}, "run_times": ["further relaxations at one charge, in r²SCAN at the searches' cutoff, in our DFT code, 3 runs (109 atoms): 58 to 66 s each on one H100.", "a stretch of the search for hops, in r²SCAN at the searches' cutoff, in our DFT code, 11 runs (109 atoms): 324 to 1,341 s each on one H100.", "searches for saddles and their ends with a learned potential, and not DFT, 10 runs (109 atoms): 294 to 710 s each on one shared H100.", "saddles from proposed paths, in r²SCAN at the searches' cutoff, in our DFT code, 5 runs (109 atoms): 68 to 192 s each on one H100.", "relaxations of the film with the guest taken out, in r²SCAN at the searches' cutoff, in our DFT code, 5 runs (108 atoms): 167 to 378 s each on 4 vCPUs (AMD EPYC 9755).", "single points in r²SCAN, with the search for lower states, in our DFT code, 14 runs (108 to 109 atoms): 87 to 820 s each on 8 vCPUs (AMD EPYC 9755).", "bands that could complete a lower chain, in r²SCAN at the searches' cutoff, in our DFT code, 2 runs (109 atoms): 17 to 46 s each on one H100.", "single points in r²SCAN, then r²SCAN+rVV10, then PBEsol, with the search for lower states, in our DFT code, 7 runs (109 atoms): 163 to 353 s each on 8 vCPUs (AMD EPYC 9755).", "single points in HSE06, then DD-PBE0, with the search for lower states, in our DFT code, 7 runs (109 atoms): 16 to 27 s each on one H100."]}